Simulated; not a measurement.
{"formula": "Rb2Ca(SeO3)2", "space_group": "R-3m", "property": "spin–orbit splittings at the band edges", "method": {"name": "r²SCAN with spin–orbit coupling", "program": "dft", "known_error": "In our tests on 11 semiconductors with no atom heavier than tellurium, r²SCAN's split-off energies were typically 5% under the measured ones (in Carrier and Wei, arXiv:cond-mat/0403409), while its gaps are usually too narrow, and its spin splittings have had only one test against measurement (Sakano et al., arXiv:1205.3005)."}, "notes": ["The bands, and so the gap, were made self-consistent with spin–orbit coupling, with no atom moved.", "The crystal has an inversion, which with time reversal keeps every level twofold, so no band's spins are split.", "Coordinates of k are in the reciprocal axes of the conventional cell.", "The remaining notes are on the crystal's structure and ground state.", "The gap in r²SCAN is typically 20 to 30% too narrow, by our tests."], "values": {"r²SCAN_gap_without_the_coupling_eV": 4.93, "r²SCAN_gap_with_the_coupling_eV": 4.93, "valence_top_at": "zone-boundary point k = (0, 0.5, 1)", "conduction_bottom_at": "near k = (0.29, 0.29, 0)", "valence_spin_splitting_meV": 0, "valence_spin_splitting_coefficient_α_eV_Å": 0, "conduction_spin_splitting_meV": 0, "conduction_spin_splitting_coefficient_α_eV_Å": 0}, "structure": {"cell": {"a": 5.831, "c": 19.765}, "sites": [["Rb", "6c", 0, 0, 0.1972], ["Ca", "3a", 0, 0, 0], ["Se", "6c", 0, 0, 0.3746], ["O", "18h", 0.1532, 0.8468, 0.59]], "relaxed_in": "r²SCAN", "starting_structure": "a calculated one, made by putting other elements into a structure from the Materials Project or the Crystallography Open Database and relaxing it with the learned potential PET-OMat"}, "ground_state": {"method": "r²SCAN", "program": "dft", "energy_above_hull_meV_per_atom": 0, "magnetic_order": "none"}, "notes_on_the_results": {"notes": ["Without the coupling, neither edge is a threefold level that lies clear of the other bands, so no split-off energy is given."]}, "run_times": {"this_property": ["r²SCAN+SOC single point with band energies (11 atoms, 4×4×4 k-mesh, with a search for the band edges over many further k-points): 6 s on 16 vCPUs (AMD EPYC)."]}}